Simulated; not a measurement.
{"formula": "PtSe2", "space_group": "P-3m1", "property": "relaxed structure and ground state", "method": {"name": "optB86b-vdW", "program": "VASP 6.6.1", "in_general": "The crystal is relaxed with density functional theory in VASP, a plane-wave PAW code, using optB86b-vdW, a nonlocal van der Waals functional, with spin. DFT starts from a learned potential's guess (PET-MAD or PET-OMat) where that lies near the starting structure, and from the starting structure too where the guess goes far. A few collinear magnetic orders are tried wherever a moment survives, and the relaxation keeps the starting symmetry unless such an order lowers it. All this is at 0 K, for perfectly ordered crystals, without zero-point energy, spin–orbit coupling or a Hubbard U. VASP gives the energies, forces and stresses, and our own optimiser moves the atoms and the cell, with the stress corrected for the finite cutoff."}, "values": {"volume_Å3_per_atom": 20.6, "density_g_per_cm3": 9.49, "formation_energy_eV_per_atom": -0.378, "band_gap_eV": 0.0, "magnetic_order": "none"}, "structure": {"cell": {"a": 3.781, "c": 4.99}, "sites": [["Pt", "1a", 0, 0, 0], ["Se", "2d", "1/3", "2/3", 0.2592]], "relaxed_in": "optB86b-vdW", "starting_structure": "a measured one from the Crystallography Open Database", "before_relaxation": {"space_group": "P-3m1", "cell": {"a": 3.731, "c": 5.072}, "sites": [["Pt", "1a", 0, 0, 0], ["Se", "2d", "1/3", "2/3", 0.25]]}}, "measured": ["Measured at an unlisted temperature: a = 3.731 Å and c = 5.072 Å (Zeitschrift für Physikalische Chemie, Abteilung B: Chemie der Elementarprozesse, Aufbau der Materie 2, 349, 1929; COD 1539198). Cells that old were often given in kX units, and so may be 0.2% too short. The relaxed volume is 1.0% larger. In the measured cell, the relaxed fractional coordinates put every atom within 0.05 Å of its measured place."], "notes_on_the_results": {"notes": ["Relaxed PtSe₂: space group P-3m1, 3 atoms in the primitive cell, 20.60 Å³ per atom, 9.49 g/cm³", "Neighbours: Pt has 6 Se at 2.54 Å [PtSe₆ octahedron, angles 84 to 96°]. Se has 3 Pt at 2.54 Å. The shortest Pt–Pt distance is 3.78 Å.", "The strongest bonds, judged by their lengths, form layers, and the shortest contact between those is Se–Se at 3.25 Å.", "Formation energy: −0.378 eV per atom, from fcc Pt (space group Fm-3m) and trigonal Se (space group P3_121).", "Magnetism: no moments. No lower state came from starting with parallel spins.", "Band gap (optB86b-vdW): none, so it is a metal. Its electrons could fill whole bands, but these overlap the next by at least 0.74 eV. The density of states at the Fermi level, averaged over about 0.1 eV, is 0.25 per eV per atom."]}, "run_times": {"this_calculation": ["VASP, optB86b-vdW single point, 3 runs (3 atoms, light settings): from 18 s (525 k-points) to 24 s (525 k-points, spin-polarised) on 16 vCPUs, summing to 66 s.", "The learned potential PET-OMat, finite-difference Hessian to precondition DFT's relaxation, 3 runs (3 atoms): 9 to 11 s each on 4 vCPUs (AMD EPYC), summing to 29 s.", "VASP, optB86b-vdW relaxation, 3 runs (3 atoms): from 42 s (384 k-points, 3 steps) to 2.1 min (2,112 k-points, 3 steps) on 16 vCPUs, summing to 4.0 min.", "VASP, optB86b-vdW single point with band energies (3 atoms, 864 k-points, bands at 227 k-points): 43 s on 16 vCPUs (Intel Xeon).", "Together these used 95 vCPU-minutes."]}}